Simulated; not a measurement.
{"formula": "Au5Zn7", "space_group": "C2/m", "property": "Bader charges", "method": {"name": "r²SCAN, with Bader's analysis of the density", "program": "our DFT code", "known_error": "In our tests on over 100 crystals, our DFT code's and VASP's mean charges of an element differed by 0.01 e in the median, and by about 0.3 e at most, in perchlorates, where our DFT code's match a calculation with all the electrons."}, "notes": ["Sites are numbered by element in the order of the structure's list, and are given only where an element's atoms differ by 0.05 e or more.", "A Bader charge is not an oxidation state: in a salt it's usually smaller, and in an alloy it also counts how the atoms share the space.", "Our own script averages the atoms' charges, and gives any maximum of the density on a bond between two like atoms of a non-metal or metalloid to those atoms.", "Electrons between the atoms, as in an electride, count as an atom's unless the density has a maximum there.", "The values leave out spin–orbit coupling."], "structure": {"cell": {"a": 7.36, "b": 4.534, "c": 12.213, "beta": 103.14}, "sites": [["Au", "2a", 0, 0, 0], ["Au", "4i", 0.2579, 0, 0.8468], ["Au", "4i", 0.3193, 0, 0.4247], ["Zn", "2c", 0, 0, 0.5], ["Zn", "4i", 0.1144, 0, 0.2247], ["Zn", "4i", 0.3609, 0, 0.6527], ["Zn", "4i", 0.3754, 0, 0.0848]], "relaxed_in": "r²SCAN", "starting_structure": "a calculated one from the Alexandria database"}, "values": {"mean_charges_e": {"Au": -0.73, "Zn": 0.52}, "charges_of_unlike_sites_e": {"Au1": -0.59, "Au2": -0.76, "Au3": -0.76, "Zn1": 0.55, "Zn2": 0.48, "Zn3": 0.49, "Zn4": 0.57}, "mean_basin_volumes_Å3": {"Au": 21.5, "Zn": 13.0}}, "ground_state": {"method": "r²SCAN", "program": "our DFT code", "energy_above_hull_meV_per_atom": 43, "magnetic_order": "none"}, "run_times": {"this_property": ["Our DFT code, r²SCAN single point with Bader charges (12 atoms, 484 k-points): 20 s on 16 vCPUs (AMD EPYC)."]}}